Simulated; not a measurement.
{"formula": "Na8HfSb4", "space_group": "Fd-3m", "property": "spin–orbit splittings at the band edges", "method": {"name": "r²SCAN with spin–orbit coupling", "program": "dft", "known_error": "In our tests on 11 semiconductors with no atom heavier than tellurium, r²SCAN's split-off energies were typically 5% under the measured ones (in Carrier and Wei, arXiv:cond-mat/0403409), while its gaps are usually too narrow, and its spin splittings have had only one test against measurement (Sakano et al., arXiv:1205.3005)."}, "notes": ["The bands, and so the gap, were made self-consistent with spin–orbit coupling, with no atom moved.", "The crystal has an inversion, which with time reversal keeps every level twofold, so no band's spins are split.", "The remaining notes are on the crystal's structure and ground state.", "The gap in r²SCAN+rVV10 is typically 20 to 30% too narrow, by our tests.", "With spin–orbit coupling a gap in r²SCAN+rVV10 is usually too narrow, so it needn't be nearer the real one than the gap without."], "caution": "The crystal's structure or ground state is in some doubt; see the notes after the results.", "values": {"r²SCAN_gap_without_the_coupling_eV": 1.77, "r²SCAN_gap_with_the_coupling_eV": 1.57, "valence_top_at": "Γ", "conduction_bottom_at": "Γ", "valence_split_off_energy_eV": 0.28, "valence_spin_splitting_meV": 0, "valence_spin_splitting_coefficient_α_eV_Å": 0, "conduction_spin_splitting_meV": 0, "conduction_spin_splitting_coefficient_α_eV_Å": 0}, "structure": {"origin_choice": 2, "cell": {"a": 14.67}, "sites": [["Na", "16c", 0, 0, 0], ["Na", "48f", 0.4012, 0.125, 0.125], ["Hf", "8a", 0.125, 0.125, 0.125], ["Sb", "32e", 0.2345, 0.2345, 0.2345]], "relaxed_in": "r²SCAN+rVV10", "starting_structure": "a guess, made by putting other elements into another crystal's structure, and relaxing or resizing it with learned potentials"}, "ground_state": {"method": "r²SCAN+rVV10", "program": "dft", "energy_above_hull_meV_per_atom": 0, "magnetic_order": "none"}, "notes_on_the_results": {"notes": ["Without the coupling, the valence edge at Γ is a threefold level. With it, the edge there is fourfold, counting spins, and a twofold level lies 283 meV lower, which is the split-off energy.", "Without the coupling, the conduction edge at Γ is a threefold level. With it, the second pair of levels there lies 148 meV higher than the first, and the third 148 meV higher. The closest fit to one threefold level has a split-off energy of 148 meV. That doesn't count as a value, since without the coupling another level lies only 159 meV beyond it, and may be among those pairs.", "The remaining notes are on the crystal's structure and ground state.", "The ground state's band edges weren't searched for again with spin–orbit coupling, so its gap with that may be too wide."]}, "run_times": {"this_property": ["r²SCAN single point, 2 runs (26 atoms): 23 s (16 k-points) and 41 s (4×4×4 k-mesh) on 4 vCPUs (Intel Xeon).", "r²SCAN single point with band energies, 2 runs (26 atoms, 16 k-points): 22 s (bands at 2 k-points) and 33 s (bands at 8 k-points) on 4 vCPUs (Intel Xeon).", "r²SCAN+SOC single point with band energies (26 atoms, 16 k-points, with a search for the band edges over many further k-points): 28 s on 16 vCPUs (Intel Xeon).", "Together these used 15 vCPU-minutes."]}}